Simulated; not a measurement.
{"material": "amorphous Dy₀.₉Hf₀.₁O₁.₅₅ on GaP", "family": "amorphous insulators on silicon, germanium and other cubic channels", "design": {"channel": "GaP", "host": "Dy", "guest": "Hf", "share": 0.1, "nitrogen": 0}, "what": "one periodic stack of partly crystallised Dy₀.₉Hf₀.₁O₁.₅₅ and GaP(001), with two interfaces", "formula": "Dy40Ga48Hf4O80P40", "method": "A stack is periodic, with two abrupt interfaces on GaP(001), and has no native oxide, interlayer, hydrogen or fixed charge. Both of the channel's faces end in Ga. The insulator has just enough extra anions to take the electrons of the faces' cut bonds. The insulator was melted and quenched between the faces by the learned potential PET-MAD, with every mass set to 25 u, under restraints that keep the channel whole, its back bonds free of anions, the anions apart and the film unpolarised. Then r²SCAN relaxed it for up to about eight steps at one k-point, with the channel's inner planes held, and lined up the two sides by the potentials at their atoms. The insulator's edges are medians over 6 cells of the glass alone, which PET-MAD quenched and r²SCAN relaxed. They are from PBE0 with 1/ε∞ of exact exchange, in one snapshot of PET-MAD's zero-point and 300 K vibrations. The channel's edges are HSE06's at r²SCAN's lattice, with the valence edge raised as spin–orbit coupling raises r²SCAN's. The code is our DFT code, but for the channel's lattice and spin–orbit shift and the glass's ε∞, which are VASP's.", "check_against_measurements": {"summary": "This method failed its check, against internal photoemission from one group on 12 channels and photoemission from seven groups on silicon. Between channels, a change in the insulator's conduction edge over the channel's valence edge was 0.68 eV off (root mean square), where 0.5 was allowed and predicting no change gives 0.70. A change of insulator was 0.69 eV off for electrons, against 0.64, and 0.87 for holes, against 0.92. Without silica, both were about twice as far off as predicting no change. Against internal photoemission, the conduction edges of insulators other than silica lay 0.5 eV too low on silicon, on average, and 0.5 eV too high on germanium. Barriers for holes were 0.7 eV too high on average, and Al₂O₃'s and HfO₂'s on silicon 0.9 to 2.3 eV too high. Nine of the alloy channels weren't compared, SiGe among them. The channel's gap, which the barrier for electrons subtracts, is unchecked, as are the density, the permittivity and the bonds.", "properties": {}}, "known_limit": "Where our DFT code holds a lanthanide's 4f shell in the core, it uses pslibrary's PAW files with an added f projector. That projector was set by agreement with VASP, so a repeat in VASP isn't wholly independent.", "caveats": ["The potential feels no long-range field, and it sets where the ions near the interface end up, and so the interface's dipole. Melting eight pairs again in r²SCAN moved their mean barriers by up to 0.7 eV, and the standard errors leave that out.", "A stack has a gap if r²SCAN gives it over 0.3 eV at its one k-point. The others are averaged in, and the mean is unsound if they are the majority.", "The learned potential treated Dy as Y. DFT has Dy with its 4f shell in the core, so the edges leave out any 4f levels.", "By our own rule, a cell is partly crystallised if its cations' strongest Bragg peak is over half a perfect crystal's. Glassy ones have 0.15 to 0.4 of it, and some lie between.", "The hybrid's gaps of these glasses can miss those of real films by about 2 eV either way. Silica's is 9.9 eV against a measured 8.9 (Afanas'ev and Stesmans, 2000)."], "this_stack": {"electron_barrier_ev": 1.296, "hole_barrier_ev": 1.997, "r2scan_gap_at_one_k_point_ev": 1.828}, "mean_of_all_stacks": {"electron_barrier_ev": 1.141, "hole_barrier_ev": 2.152, "percent_with_a_gap": 100.0}, "partly_crystallised": true, "strongest_bragg_peak_of_the_cations": 0.562, "mean_atom_of_the_channel_faces": {"bonds_to_insulator_anions": 2.0, "bonds_to_insulator_cations": 0.0, "bonds_along_the_face": 0.0, "share_with_under_four_bonds": 0.062}, "largest_force_left_ev_angstrom": 0.116, "quench_ps": 13.8, "structure_from_learned_potential": {"lattice_angstrom": [[10.9, 0.0, 0.0], [0.0, 10.9, 0.0], [0.0, 0.0, 30.939]], "sites_fractional": [["Ga", 0.02, 0.0222, 0.4444], ["Ga", 0.2522, 0.2091, 0.4499], ["Ga", 0.0249, 0.5195, 0.4392], ["Ga", 0.2217, 0.7504, 0.4381], ["Ga", 0.4933, 0.0524, 0.4544], ["Ga", 0.7458, 0.2406, 0.4415], ["Ga", 0.4872, 0.506, 0.4368], ["Ga", 0.7095, 0.7263, 0.4467], ["P", 0.1356, 0.3675, 0.4027], ["P", 0.3754, 0.1218, 0.3957], ["P", 0.1152, 0.8848, 0.3959], ["P", 0.3651, 0.6342, 0.3953], ["P", 0.6273, 0.3787, 0.3986], ["P", 0.875, 0.1216, 0.3974], ["P", 0.619, 0.8835, 0.4036], ["P", 0.8702, 0.6286, 0.4007], ["Ga", 0.0037, 0.2539, 0.3547], ["Ga", 0.2497, 0.9981, 0.3515], ["Ga", 0.9926, 0.7502, 0.3533], ["Ga", 0.248, 0.4967, 0.3536], ["Ga", 0.5027, 0.2519, 0.353], ["Ga", 0.747, 0.9929, 0.3541], ["Ga", 0.5021, 0.756, 0.3545], ["Ga", 0.7526, 0.5027, 0.3535], ["P", 0.125, 0.125, 0.3083], ["P", 0.375, 0.375, 0.3083], ["P", 0.125, 0.625, 0.3083], ["P", 0.375, 0.875, 0.3083], ["P", 0.625, 0.125, 0.3083], ["P", 0.875, 0.375, 0.3083], ["P", 0.625, 0.625, 0.3083], ["P", 0.875, 0.875, 0.3083], ["Ga", 0.0, 0.0, 0.2642], ["Ga", 0.25, 0.25, 0.2642], ["Ga", 0.0, 0.5, 0.2642], ["Ga", 0.25, 0.75, 0.2642], ["Ga", 0.5, 0.0, 0.2642], ["Ga", 0.75, 0.25, 0.2642], ["Ga", 0.5, 0.5, 0.2642], ["Ga", 0.75, 0.75, 0.2642], ["P", 0.125, 0.375, 0.2202], ["P", 0.375, 0.125, 0.2202], ["P", 0.125, 0.875, 0.2202], ["P", 0.375, 0.625, 0.2202], ["P", 0.625, 0.375, 0.2202], ["P", 0.875, 0.125, 0.2202], ["P", 0.625, 0.875, 0.2202], ["P", 0.875, 0.625, 0.2202], ["Ga", 0.0, 0.25, 0.1762], ["Ga", 0.25, 0.0, 0.1762], ["Ga", 0.0, 0.75, 0.1762], ["Ga", 0.25, 0.5, 0.1762], ["Ga", 0.5, 0.25, 0.1762], ["Ga", 0.75, 0.0, 0.1762], ["Ga", 0.5, 0.75, 0.1762], ["Ga", 0.75, 0.5, 0.1762], ["P", 0.125, 0.125, 0.1321], ["P", 0.375, 0.375, 0.1321], ["P", 0.125, 0.625, 0.1321], ["P", 0.375, 0.875, 0.1321], ["P", 0.625, 0.125, 0.1321], ["P", 0.875, 0.375, 0.1321], ["P", 0.625, 0.625, 0.1321], ["P", 0.875, 0.875, 0.1321], ["Ga", 0.0008, 0.9968, 0.0892], ["Ga", 0.2573, 0.2477, 0.0873], ["Ga", 0.0101, 0.4876, 0.0879], ["Ga", 0.2511, 0.7481, 0.09], ["Ga", 0.5017, 0.0035, 0.0851], ["Ga", 0.7548, 0.2492, 0.0877], ["Ga", 0.4997, 0.5026, 0.0876], ["Ga", 0.7479, 0.752, 0.0887], ["P", 0.1356, 0.3637, 0.0408], ["P", 0.3872, 0.1403, 0.0391], ["P", 0.1276, 0.8723, 0.0467], ["P", 0.3745, 0.6295, 0.0449], ["P", 0.634, 0.3821, 0.0415], ["P", 0.8845, 0.1237, 0.0446], ["P", 0.6311, 0.8734, 0.0403], ["P", 0.8857, 0.6258, 0.0485], ["Ga", 0.0318, 0.2117, 0.9975], ["Ga", 0.2494, 0.0049, 0.0058], ["Ga", 0.0252, 0.7265, 0.0043], ["Ga", 0.2524, 0.5055, 0.9995], ["Ga", 0.5489, 0.2489, 0.9908], ["Ga", 0.7554, 0.0153, 0.9997], ["Ga", 0.4664, 0.7813, 0.0014], ["Ga", 0.7548, 0.523, 0.0045], ["O", 0.4982, 0.3025, 0.6798], ["Dy", 0.2107, 0.4, 0.8026], ["O", 0.9747, 0.484, 0.6547], ["O", 0.8514, 0.1137, 0.7708], ["Dy", 0.3211, 0.6148, 0.7242], ["Dy", 0.5832, 0.8558, 0.8291], ["O", 0.6213, 0.1576, 0.4709], ["O", 0.1887, 0.2701, 0.8662], ["O", 0.955, 0.288, 0.572], ["O", 0.1236, 0.635, 0.4676], ["O", 0.6368, 0.2939, 0.7673], ["Dy", 0.8769, 0.9642, 0.8181], ["O", 0.0346, 0.9541, 0.6988], ["Dy", 0.3853, 0.3208, 0.8953], ["Dy", 0.5009, 0.1583, 0.8098], ["O", 0.9004, 0.7955, 0.7736], ["O", 0.9463, 0.4859, 0.4909], ["O", 0.1323, 0.6128, 0.9796], ["Hf", 0.4071, 0.6132, 0.9094], ["O", 0.7865, 0.2572, 0.8719], ["Dy", 0.6443, 0.7303, 0.7269], ["O", 0.4504, 0.1319, 0.8871], ["O", 0.0343, 0.7521, 0.8646], ["O", 0.5173, 0.5019, 0.8807], ["O", 0.7834, 0.7646, 0.6765], ["Dy", 0.3355, 0.9519, 0.5336], ["O", 0.732, 0.482, 0.8305], ["Dy", 0.6653, 0.1089, 0.9036], ["Dy", 0.4761, 0.4383, 0.6249], ["Dy", 0.487, 0.3037, 0.5218], ["Dy", 0.6338, 0.58, 0.5364], ["O", 0.7485, 0.7697, 0.5047], ["O", 0.3451, 0.4671, 0.9515], ["O", 0.4079, 0.7603, 0.8681], ["O", 0.6327, 0.6957, 0.5987], ["O", 0.6723, 0.3857, 0.5226], ["O", 0.4782, 0.1234, 0.7416], ["Dy", 0.6011, 0.8558, 0.5592], ["Dy", 0.0154, 0.4899, 0.7281], ["Dy", 0.1605, 0.0116, 0.6416], ["O", 0.7499, 0.5749, 0.95], ["O", 0.332, 0.577, 0.6479], ["O", 0.6289, 0.6877, 0.7965], ["Dy", 0.7172, 0.434, 0.8976], ["Dy", 0.2215, 0.7196, 0.8288], ["Dy", 0.5067, 0.1129, 0.6368], ["O", 0.5717, 0.3059, 0.9345], ["O", 0.0716, 0.9752, 0.7877], ["O", 0.5157, 0.709, 0.9508], ["O", 0.1233, 0.0775, 0.9723], ["O", 0.9336, 0.4773, 0.881], ["O", 0.4541, 0.7722, 0.7005], ["O", 0.3689, 0.1464, 0.4926], ["O", 0.6294, 0.1072, 0.978], ["Dy", 0.8147, 0.3197, 0.7973], ["Dy", 0.7554, 0.0041, 0.4964], ["O", 0.2779, 0.8105, 0.489], ["O", 0.1418, 0.61, 0.5607], ["Dy", 0.8755, 0.642, 0.8206], ["O", 0.8451, 0.2142, 0.4932], ["O", 0.3391, 0.5751, 0.7955], ["O", 0.2079, 0.9393, 0.887], ["O", 0.7951, 0.2598, 0.6927], ["Dy", 0.1973, 0.0723, 0.8333], ["Dy", 0.3975, 0.9379, 0.9066], ["O", 0.7597, 0.9791, 0.5653], ["Dy", 0.734, 0.7885, 0.9276], ["Dy", 0.1196, 0.6461, 0.6307], ["Dy", 0.9687, 0.6723, 0.5323], ["Dy", 0.3982, 0.9387, 0.7394], ["O", 0.3865, 0.4342, 0.4777], ["O", 0.2212, 0.8194, 0.6357], ["O", 0.4756, 0.2563, 0.5898], ["O", 0.9516, 0.9602, 0.4954], ["O", 0.2295, 0.4281, 0.7313], ["O", 0.6655, 0.473, 0.6488], ["Dy", 0.5374, 0.5065, 0.8026], ["Dy", 0.8358, 0.926, 0.6327], ["O", 0.6696, 0.0485, 0.8323], ["Hf", 0.8546, 0.3742, 0.5284], ["O", 0.3354, 0.0611, 0.6762], ["O", 0.9474, 0.746, 0.6014], ["O", 0.6039, 0.9123, 0.756], ["O", 0.1002, 0.6671, 0.7049], ["Dy", 0.6844, 0.0958, 0.7289], ["O", 0.5333, 0.9539, 0.5022], ["O", 0.9706, 0.071, 0.6177], ["O", 0.9559, 0.7665, 0.9515], ["O", 0.2284, 0.1868, 0.773], ["O", 0.1103, 0.2138, 0.6814], ["O", 0.0111, 0.3273, 0.7788], ["O", 0.5956, 0.9152, 0.9033], ["O", 0.9883, 0.0689, 0.8679], ["Dy", 0.9468, 0.2747, 0.6438], ["O", 0.8283, 0.5435, 0.5613], ["O", 0.12, 0.1308, 0.4752], ["O", 0.1885, 0.0397, 0.5704], ["O", 0.392, 0.9809, 0.8145], ["O", 0.3564, 0.8973, 0.9766], ["O", 0.9596, 0.2897, 0.9536], ["Dy", 0.8057, 0.6123, 0.6309], ["O", 0.8085, 0.4843, 0.7418], ["Dy", 0.4085, 0.7652, 0.6289], ["Dy", 0.9893, 0.2746, 0.8877], ["Dy", 0.0308, 0.9382, 0.9189], ["Hf", 0.6654, 0.3966, 0.7081], ["O", 0.4132, 0.3368, 0.8251], ["Dy", 0.3185, 0.2441, 0.7119], ["Hf", 0.0595, 0.8207, 0.7406], ["O", 0.5918, 0.6132, 0.4668], ["O", 0.4623, 0.9544, 0.5973], ["O", 0.7809, 0.7973, 0.8601], ["O", 0.414, 0.7513, 0.5557], ["O", 0.2356, 0.5817, 0.8833], ["O", 0.2411, 0.8014, 0.7595], ["Dy", 0.0182, 0.1024, 0.5453], ["Dy", 0.3056, 0.6136, 0.5213], ["O", 0.0677, 0.5848, 0.7934], ["Dy", 0.0515, 0.6076, 0.9117], ["Dy", 0.0391, 0.1396, 0.7433], ["O", 0.8169, 0.975, 0.9449], ["O", 0.6785, 0.0297, 0.6627], ["O", 0.4594, 0.4953, 0.5569], ["O", 0.5399, 0.5319, 0.7303]]}, "structure_after_r2scan": {"lattice_angstrom": [[10.9, 0.0, 0.0], [0.0, 10.9, 0.0], [0.0, 0.0, 30.939]], "sites_fractional": [["Ga", 0.0113, 0.0207, 0.4432], ["Ga", 0.2439, 0.2039, 0.4493], ["Ga", 0.0183, 0.5143, 0.4384], ["Ga", 0.2164, 0.7459, 0.438], ["Ga", 0.4851, 0.0451, 0.4531], ["Ga", 0.7382, 0.2356, 0.441], ["Ga", 0.482, 0.5013, 0.4364], ["Ga", 0.7048, 0.7207, 0.4463], ["P", 0.133, 0.3653, 0.4021], ["P", 0.3704, 0.1208, 0.3947], ["P", 0.1132, 0.8835, 0.3955], ["P", 0.3624, 0.633, 0.3949], ["P", 0.6238, 0.3762, 0.3981], ["P", 0.8707, 0.1223, 0.396], ["P", 0.6172, 0.8806, 0.4027], ["P", 0.8664, 0.6268, 0.4], ["Ga", 0.0018, 0.2524, 0.3545], ["Ga", 0.2476, 0.996, 0.3514], ["Ga", 0.9912, 0.7487, 0.3534], ["Ga", 0.2464, 0.4952, 0.3536], ["Ga", 0.5003, 0.2497, 0.3529], ["Ga", 0.7453, 0.9915, 0.354], ["Ga", 0.5005, 0.7542, 0.3545], ["Ga", 0.7502, 0.5005, 0.3533], ["P", 0.125, 0.125, 0.3083], ["P", 0.375, 0.375, 0.3083], ["P", 0.125, 0.625, 0.3083], ["P", 0.375, 0.875, 0.3083], ["P", 0.625, 0.125, 0.3083], ["P", 0.875, 0.375, 0.3083], ["P", 0.625, 0.625, 0.3083], ["P", 0.875, 0.875, 0.3083], ["Ga", 0.0, 0.0, 0.2642], ["Ga", 0.25, 0.25, 0.2642], ["Ga", 0.0, 0.5, 0.2642], ["Ga", 0.25, 0.75, 0.2642], ["Ga", 0.5, 0.0, 0.2642], ["Ga", 0.75, 0.25, 0.2642], ["Ga", 0.5, 0.5, 0.2642], ["Ga", 0.75, 0.75, 0.2642], ["P", 0.125, 0.375, 0.2202], ["P", 0.375, 0.125, 0.2202], ["P", 0.125, 0.875, 0.2202], ["P", 0.375, 0.625, 0.2202], ["P", 0.625, 0.375, 0.2202], ["P", 0.875, 0.125, 0.2202], ["P", 0.625, 0.875, 0.2202], ["P", 0.875, 0.625, 0.2202], ["Ga", 0.0, 0.25, 0.1762], ["Ga", 0.25, 0.0, 0.1762], ["Ga", 0.0, 0.75, 0.1762], ["Ga", 0.25, 0.5, 0.1762], ["Ga", 0.5, 0.25, 0.1762], ["Ga", 0.75, 0.0, 0.1762], ["Ga", 0.5, 0.75, 0.1762], ["Ga", 0.75, 0.5, 0.1762], ["P", 0.125, 0.125, 0.1321], ["P", 0.375, 0.375, 0.1321], ["P", 0.125, 0.625, 0.1321], ["P", 0.375, 0.875, 0.1321], ["P", 0.625, 0.125, 0.1321], ["P", 0.875, 0.375, 0.1321], ["P", 0.625, 0.625, 0.1321], ["P", 0.875, 0.875, 0.1321], ["Ga", 0.9993, 0.9977, 0.0888], ["Ga", 0.2559, 0.2487, 0.0868], ["Ga", 0.007, 0.4904, 0.0874], ["Ga", 0.2508, 0.7476, 0.0895], ["Ga", 0.5013, 0.0035, 0.0849], ["Ga", 0.7536, 0.25, 0.0869], ["Ga", 0.4995, 0.5026, 0.087], ["Ga", 0.7475, 0.7518, 0.088], ["P", 0.1319, 0.3652, 0.0404], ["P", 0.3865, 0.1405, 0.0386], ["P", 0.1254, 0.8714, 0.0461], ["P", 0.3723, 0.6277, 0.0436], ["P", 0.6318, 0.3814, 0.0396], ["P", 0.8807, 0.1222, 0.0433], ["P", 0.6271, 0.8716, 0.0394], ["P", 0.8837, 0.6272, 0.0463], ["Ga", 0.0285, 0.2142, 0.9972], ["Ga", 0.2494, 0.0036, 0.006], ["Ga", 0.0248, 0.7275, 0.0016], ["Ga", 0.2487, 0.5048, 0.9979], ["Ga", 0.5452, 0.248, 0.9882], ["Ga", 0.7483, 0.0136, 0.998], ["Ga", 0.4629, 0.7793, 0.9993], ["Ga", 0.7519, 0.5233, 0.0019], ["O", 0.4845, 0.2883, 0.6778], ["Dy", 0.2001, 0.3876, 0.7997], ["O", 0.9648, 0.471, 0.6521], ["O", 0.8402, 0.0984, 0.7687], ["Dy", 0.3068, 0.6047, 0.7221], ["Dy", 0.5717, 0.8461, 0.8275], ["O", 0.6124, 0.1509, 0.4683], ["O", 0.1786, 0.2611, 0.8635], ["O", 0.9401, 0.2764, 0.5709], ["O", 0.1167, 0.6298, 0.4658], ["O", 0.625, 0.2799, 0.7643], ["Dy", 0.8692, 0.9515, 0.8173], ["O", 0.0214, 0.9395, 0.6963], ["Dy", 0.3747, 0.3141, 0.8928], ["Dy", 0.4874, 0.1466, 0.8079], ["O", 0.8906, 0.7834, 0.772], ["O", 0.9368, 0.4762, 0.4889], ["O", 0.1312, 0.6135, 0.977], ["Hf", 0.3989, 0.6059, 0.908], ["O", 0.7774, 0.2522, 0.8692], ["Dy", 0.6291, 0.7187, 0.7251], ["O", 0.4399, 0.1242, 0.8852], ["O", 0.0255, 0.7301, 0.8577], ["O", 0.5068, 0.4951, 0.8781], ["O", 0.7745, 0.7499, 0.676], ["Dy", 0.3266, 0.9464, 0.5333], ["O", 0.7223, 0.4726, 0.8274], ["Dy", 0.6538, 0.1044, 0.9012], ["Dy", 0.4619, 0.4253, 0.6242], ["Dy", 0.4776, 0.2957, 0.5209], ["Dy", 0.6205, 0.5725, 0.5364], ["O", 0.7427, 0.7656, 0.5036], ["O", 0.3395, 0.4601, 0.9499], ["O", 0.3964, 0.7524, 0.866], ["O", 0.63, 0.6901, 0.5975], ["O", 0.6616, 0.3784, 0.5203], ["O", 0.4653, 0.1112, 0.7393], ["Dy", 0.5931, 0.8489, 0.5582], ["Dy", 0.0057, 0.4752, 0.7257], ["Dy", 0.1477, 0.9992, 0.6397], ["O", 0.7461, 0.5742, 0.9471], ["O", 0.3183, 0.5679, 0.6451], ["O", 0.6081, 0.6776, 0.7941], ["Dy", 0.7079, 0.43, 0.8949], ["Dy", 0.2136, 0.7048, 0.8261], ["Dy", 0.494, 0.1012, 0.6364], ["O", 0.5659, 0.2998, 0.9311], ["O", 0.0614, 0.9632, 0.7861], ["O", 0.5083, 0.7056, 0.9482], ["O", 0.1214, 0.0789, 0.9733], ["O", 0.9238, 0.4736, 0.879], ["O", 0.441, 0.761, 0.6982], ["O", 0.3594, 0.1376, 0.4913], ["O", 0.6236, 0.1051, 0.9758], ["Dy", 0.8017, 0.3069, 0.7952], ["Dy", 0.7451, 0.9964, 0.4951], ["O", 0.2721, 0.8024, 0.4892], ["O", 0.1309, 0.601, 0.5585], ["Dy", 0.8747, 0.6291, 0.8196], ["O", 0.8348, 0.2054, 0.4922], ["O", 0.3272, 0.561, 0.7927], ["O", 0.1947, 0.9352, 0.8886], ["O", 0.7793, 0.243, 0.6889], ["Dy", 0.184, 0.0617, 0.8328], ["Dy", 0.3879, 0.9299, 0.9047], ["O", 0.7543, 0.973, 0.5637], ["Dy", 0.7292, 0.7868, 0.925], ["Dy", 0.1087, 0.633, 0.6288], ["Dy", 0.9558, 0.6641, 0.5317], ["Dy", 0.3857, 0.9267, 0.738], ["O", 0.379, 0.4282, 0.4759], ["O", 0.2093, 0.8083, 0.6315], ["O", 0.4628, 0.2442, 0.5884], ["O", 0.941, 0.9538, 0.4924], ["O", 0.218, 0.4149, 0.7281], ["O", 0.6525, 0.459, 0.6456], ["Dy", 0.5263, 0.4949, 0.7998], ["Dy", 0.8247, 0.9124, 0.6325], ["O", 0.6572, 0.0418, 0.8295], ["Hf", 0.8438, 0.367, 0.5273], ["O", 0.3224, 0.0469, 0.6743], ["O", 0.9361, 0.7343, 0.6], ["O", 0.5891, 0.9003, 0.7543], ["O", 0.0891, 0.6551, 0.7028], ["Dy", 0.6716, 0.0818, 0.728], ["O", 0.5244, 0.9469, 0.5007], ["O", 0.9579, 0.0594, 0.6166], ["O", 0.9573, 0.7705, 0.9483], ["O", 0.2175, 0.1742, 0.7713], ["O", 0.0988, 0.2, 0.6796], ["O", 0.9991, 0.3124, 0.7763], ["O", 0.5878, 0.9095, 0.9009], ["O", 0.9805, 0.0637, 0.8664], ["Dy", 0.9344, 0.2614, 0.6424], ["O", 0.817, 0.5351, 0.5595], ["O", 0.1088, 0.1303, 0.4735], ["O", 0.1731, 0.0289, 0.5684], ["O", 0.3787, 0.9695, 0.8132], ["O", 0.3532, 0.8963, 0.9752], ["O", 0.9591, 0.2823, 0.9507], ["Dy", 0.7959, 0.5991, 0.6304], ["O", 0.7986, 0.4654, 0.7381], ["Dy", 0.3964, 0.7544, 0.6271], ["Dy", 0.9802, 0.2727, 0.8846], ["Dy", 0.0241, 0.9546, 0.9238], ["Hf", 0.6532, 0.3825, 0.7056], ["O", 0.403, 0.3265, 0.823], ["Dy", 0.3048, 0.2303, 0.7098], ["Hf", 0.0478, 0.8086, 0.7388], ["O", 0.588, 0.6074, 0.466], ["O", 0.4492, 0.9453, 0.5947], ["O", 0.7708, 0.7886, 0.8573], ["O", 0.4139, 0.7368, 0.5535], ["O", 0.2274, 0.5717, 0.882], ["O", 0.2302, 0.7876, 0.7569], ["Dy", 0.9998, 0.0909, 0.5453], ["Dy", 0.2962, 0.6049, 0.5203], ["O", 0.0606, 0.5655, 0.79], ["Dy", 0.0441, 0.6047, 0.9099], ["Dy", 0.0277, 0.1269, 0.7422], ["O", 0.8087, 0.9741, 0.9426], ["O", 0.6636, 0.0119, 0.6614], ["O", 0.4484, 0.4824, 0.5558], ["O", 0.5293, 0.5199, 0.7273]]}, "definitions": "The barrier for holes is the channel's valence edge less the insulator's, and that for electrons is the insulator's conduction edge less the channel's. By our own rule, the glass's valence edge passes over one filled level for every 20 anions, which in oxides usually puts it 0.2 to 0.7 eV under the highest, and with nitrogen can put it further. Its conduction edge passes over up to as many empty levels that are spread over fewer than ten atoms.", "run_times": ["r²SCAN and HSE06 on the channel's crystal in our DFT code (8 atoms): 15 s on 16 vCPUs (AMD EPYC).", "melt, quench and vibrations of the glass with PET-MAD, 6 runs (97 atoms): 1,335 to 1,439 s each on 4 vCPUs (AMD EPYC).", "r²SCAN relaxation of the glass in our DFT code, 6 runs (97 atoms): 155 to 1,156 s each on 16 vCPUs (AMD EPYC, Intel Xeon).", "levels of the glass in our DFT code, once with HSE06 and twice with dielectric-dependent PBE0, 6 runs (97 atoms): 269 to 826 s each on 16 vCPUs (AMD EPYC, Intel Xeon).", "melt and quench of the insulator on the channel with PET-MAD, 10 runs (212 atoms): 507 to 1,205 s each on 16 vCPUs (AMD EPYC, Intel Xeon).", "r²SCAN relaxation of the stack in our DFT code, 10 runs (212 atoms): 209 to 507 s each on 16 vCPUs (AMD EPYC, Intel Xeon)."]}